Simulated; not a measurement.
{"formula": "NiSe2O5", "space_group": "C2/c", "property": "magnetic ordering temperature, exchange couplings and magnons", "method": {"name": "r²SCAN+U (U = 2.4 eV on Ni) fit to collinear orders' energies, with a classical Monte Carlo", "program": "The DFT code and UppASD 6.0.2", "known_error": "On oxides and fluorides with a U it was mostly too low, and came within a quarter of the measured ordering temperature for 7 of 9 in our first test but only 1 of 11 in a second, where it gave 0.1 to 2 times the measured one, and it was far too high for a ferromagnetic iodide."}, "notes": ["The couplings are from the energies of collinear orders, with the relaxed crystal held. 19 runs were made, in cells of up to 32 atoms. The k-meshes have 24 to 45 points.", "The magnons are from linear spin-wave theory without anisotropy.", "The Curie–Weiss temperature is much rougher than an ordering temperature, and can have the wrong sign where couplings compete.", "A coupling's neighbours are the number of such pairs that an atom of its first site has, on average.", "With the same couplings, quantum spins S would have mean-field and Curie–Weiss temperatures (S + 1)/S times as large as these classical ones.", "With a U the couplings and magnons may still be too strong. Classical spins order too low, which can hide that in the temperature.", "The remaining notes are on the crystal's structure and ground state.", "In our tests on oxides of divalent Mn or Ni, the gap in r²SCAN with a U was mostly too narrow, by up to 1.8 eV.", "r²SCAN+U can choose the wrong magnetic order, or give one to a crystal that really has none."], "structure": {"cell": {"a": 7.931, "b": 10.503, "c": 5.716, "beta": 118.3}, "sites": [["Ni", "4e", 0, 0.0765, 0.25], ["Se", "8f", 0.1516, 0.3556, 0.123], ["O", "4e", 0, 0.4233, 0.25], ["O", "8f", 0.1465, 0.067, 0.6629], ["O", "8f", 0.1898, 0.2065, 0.2348]], "relaxed_in": "r²SCAN+U (U = 2.4 eV on Ni)", "starting_structure": "a guess, made by putting other elements into another crystal's structure, and relaxing or resizing it with learned potentials"}, "values": {"neel_temperature_K": 22, "mean_field_temperature_K": 32, "curie_weiss_temperature_K": -24, "model_keeps_the_order": true, "magnon_bandwidth_meV": 9.4, "fastest_magnon_speed_km_per_s": 4.1, "slowest_magnon_speed_km_per_s": 2.1, "mean_spins_with_what_they_induce_μB": {"Ni": 2.0}, "chief_couplings": [{"pair": "Ni–Ni", "distance_Å": 3.28, "neighbours": 2, "spins": "opposed", "J_meV": -2.19}, {"pair": "Ni–Ni", "distance_Å": 5.14, "neighbours": 2, "spins": "parallel", "J_meV": 0.55}, {"pair": "Ni–Ni", "distance_Å": 6.58, "neighbours": 4, "spins": "opposed", "J_meV": -0.7}, {"pair": "Ni–Ni", "distance_Å": 7.25, "neighbours": 2, "spins": "parallel", "J_meV": -0.06}]}, "ground_state": {"method": "r²SCAN+U", "program": "dft", "energy_above_hull_meV_per_atom": 0, "magnetic_order": "antiferromagnetic"}, "notes_on_the_results": {"notes": ["They are fitted to E = −Σ J e·e over pairs of unit vectors, so a positive J favours parallel spins. There are 7 couplings, out to 7.3 Å, which take in those of longer bonds. Of the couplings, 3 are too small to tell from none, and taken as none. The fit misses the energies by 0.04 meV per spin, where those energies span 7.2 meV per spin.", "All of one atom's couplings add up to: Ni +8.18 meV. In such a sum each counts as positive where it favours this order. In the model, parallel spins lie 7.2 meV per spin above this order, with the structure held.", "In the model this order is stable against every small turn, so no spiral, canting or other order lies lower."]}, "run_times": {"this_property": ["r²SCAN+U single point, 17 runs (32 atoms, 24 k-points, spin-polarised): 8 to 32 s each on 16 vCPUs, summing to 4.3 min.", "r²SCAN+U single point, 2 runs (16 atoms, 45 k-points, spin-polarised): 19 to 28 s each on 4 vCPUs (AMD EPYC).", "UppASD, classical Heisenberg Monte Carlo temperature scan with the model's ground state and spin waves (4 spins and 20 couplings per cell, supercells of some thousands of spins): 16 s on 16 vCPUs (Intel Xeon).", "Together these used 76 vCPU-minutes."]}}